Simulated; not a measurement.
{"formula": "Sc6Ni5", "space_group": "Immm", "property": "Bader charges", "method": {"name": "r²SCAN, with Bader's analysis of the density", "program": "our DFT code", "known_error": "In our tests on over 100 crystals, our DFT code's and VASP's mean charges of an element differed by 0.01 e in the median, and by about 0.3 e at most, in perchlorates, where our DFT code's match a calculation with all the electrons."}, "notes": ["Sites are numbered by element in the order of the structure's list, and are given only where an element's atoms differ by 0.05 e or more.", "A Bader charge is not an oxidation state: in a salt it's usually smaller, and in an alloy it also counts how the atoms share the space.", "Our own script averages the atoms' charges, and gives any maximum of the density on a bond between two like atoms of a non-metal or metalloid to those atoms.", "Electrons between the atoms, as in an electride, count as an atom's unless the density has a maximum there."], "values": {"mean_charges_e": {"Sc": 1.42, "Ni": -1.71}, "charges_of_unlike_sites_e": {"Ni1": -1.96, "Ni2": -1.44, "Ni3": -1.85}, "mean_basin_volumes_Å3": {"Sc": 11.9, "Ni": 22.6}}, "structure": {"cell": {"a": 4.388, "b": 6.329, "c": 13.263}, "sites": [["Sc", "4g", 0, 0.2523, 0], ["Sc", "8l", 0, 0.2463, 0.3356], ["Ni", "2b", 0, 0.5, 0.5], ["Ni", "4i", 0, 0, 0.1655], ["Ni", "4j", 0.5, 0, 0.3221]], "relaxed_in": "r²SCAN", "starting_structure": "a calculated one from the Alexandria database"}, "ground_state": {"method": "r²SCAN", "program": "our DFT code", "energy_above_hull_meV_per_atom": 31, "magnetic_order": "none"}, "run_times": {"this_property": ["Our DFT code, r²SCAN single point with Bader charges (11 atoms, 480 k-points): 52 s on 4 vCPUs (AMD EPYC)."]}}